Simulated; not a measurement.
{"series": "Responses to fields and strains: Al0.75Sc0.25N with 3n Si on cation sites and n cation vacancies, in a cell of 48 formula units, stress-free", "what_changes": "the number n", "about": "These values are gathered from the members' own records, and the series may have further members that aren't given here. A pair of members is compared in the methods that have both. The methods disagree on it if two put it in opposite orders, each by more than any stated margin, and it's otherwise too close to tell if one is within that margin. Signs are counted likewise. A percentage is null where the mean size is within the margin. Agreement between methods doesn't show that they're right.", "quantities": [{"quantity": "the wurtzite phase's static permittivity along c", "methods_and_checks": ["DFT, for one domain at 0 K, from structures that the learned potential PET-MAD proposed. Each functional has its own relaxations. Against measurements, the static permittivity of stress-free cells in r²SCAN+rVV10 had errors of −35 to +15% (9 values) in AlN and its alloys."], "members": [{"member": "n = 0 (Al36Sc12N48)", "r²SCAN+rVV10": 11.97, "r²SCAN": 11.98, "PBEsol": 12.8, "LDA": 12.58, "HSE06": 11.86}, {"member": "n = 1 (Al32Sc12Si3N48)", "r²SCAN+rVV10": 12.28, "r²SCAN": 12.24, "PBEsol": 13.14, "LDA": 12.93, "HSE06": 12.07}, {"member": "n = 2 (Al28Sc12Si6N48)", "r²SCAN+rVV10": 13.6, "r²SCAN": 13.72, "PBEsol": 14.5, "LDA": 14.14, "HSE06": 13.47}, {"member": "n = 3 (Al24Sc12Si9N48)", "r²SCAN+rVV10": 16.29, "r²SCAN": 16.55, "PBEsol": 17.03, "LDA": 16.63, "HSE06": 16.06}], "agreement": {"margin": 0.05, "all methods": {"on_each_member's_sign": {"agree": 4, "disagree": 0}, "on_each_pair's_order": {"agree": 6, "disagree": 0}}, "r²SCAN against r²SCAN+rVV10": {"on_each_member's_sign": {"agree": 4, "disagree": 0}, "on_each_pair's_order": {"agree": 6, "disagree": 0}, "mean_difference": 0.0875, "mean_absolute_difference_as_percent_of_the_mean_size": 0.8, "mean_absolute_difference_in_changes_between_members_as_percent_of_their_mean_size": 7.1}, "PBEsol against r²SCAN+rVV10": {"on_each_member's_sign": {"agree": 4, "disagree": 0}, "on_each_pair's_order": {"agree": 6, "disagree": 0}, "mean_difference": 0.833, "mean_absolute_difference_as_percent_of_the_mean_size": 6.2, "mean_absolute_difference_in_changes_between_members_as_percent_of_their_mean_size": 3.6}, "LDA against r²SCAN+rVV10": {"on_each_member's_sign": {"agree": 4, "disagree": 0}, "on_each_pair's_order": {"agree": 6, "disagree": 0}, "mean_difference": 0.535, "mean_absolute_difference_as_percent_of_the_mean_size": 4.0, "mean_absolute_difference_in_changes_between_members_as_percent_of_their_mean_size": 7.0}, "HSE06 against r²SCAN+rVV10": {"on_each_member's_sign": {"agree": 4, "disagree": 0}, "on_each_pair's_order": {"agree": 6, "disagree": 0}, "mean_difference": -0.17, "mean_absolute_difference_as_percent_of_the_mean_size": 1.3, "mean_absolute_difference_in_changes_between_members_as_percent_of_their_mean_size": 3.1}}}, {"quantity": "the wurtzite phase's e33, in C/m²", "methods_and_checks": ["DFT, for one domain at 0 K, from structures that the learned potential PET-MAD proposed. Each functional has its own relaxations. Against measurements, the constants e of stress-free cells in r²SCAN+rVV10 had errors of −13 to +24% (14 values) in AlN and its alloys."], "members": [{"member": "n = 0 (Al36Sc12N48)", "r²SCAN+rVV10": 2.25, "r²SCAN": 2.17, "PBEsol": 2.36, "LDA": 2.49, "HSE06": 2.27}, {"member": "n = 1 (Al32Sc12Si3N48)", "r²SCAN+rVV10": 2.23, "r²SCAN": 2.14, "PBEsol": 2.36, "LDA": 2.47, "HSE06": 2.23}, {"member": "n = 2 (Al28Sc12Si6N48)", "r²SCAN+rVV10": 2.25, "r²SCAN": 2.23, "PBEsol": 2.4, "LDA": 2.46, "HSE06": 2.3}, {"member": "n = 3 (Al24Sc12Si9N48)", "r²SCAN+rVV10": 2.73, "r²SCAN": 2.67, "PBEsol": 2.95, "LDA": 3.06, "HSE06": 2.74}], "agreement": {"margin": 0.015, "all methods": {"on_each_member's_sign": {"agree": 4, "disagree": 0}, "on_each_pair's_order": {"agree": 3, "disagree": 1, "too_close_to_tell": 2}}, "r²SCAN against r²SCAN+rVV10": {"on_each_member's_sign": {"agree": 4, "disagree": 0}, "on_each_pair's_order": {"agree": 5, "disagree": 0, "too_close_to_tell": 1}, "mean_difference": -0.0625, "mean_absolute_difference_as_percent_of_the_mean_size": 2.6, "mean_absolute_difference_in_changes_between_members_as_percent_of_their_mean_size": 15.3}, "PBEsol against r²SCAN+rVV10": {"on_each_member's_sign": {"agree": 4, "disagree": 0}, "on_each_pair's_order": {"agree": 4, "disagree": 0, "too_close_to_tell": 2}, "mean_difference": 0.152, "mean_absolute_difference_as_percent_of_the_mean_size": 6.4, "mean_absolute_difference_in_changes_between_members_as_percent_of_their_mean_size": 23.3}, "LDA against r²SCAN+rVV10": {"on_each_member's_sign": {"agree": 4, "disagree": 0}, "on_each_pair's_order": {"agree": 4, "disagree": 0, "too_close_to_tell": 2}, "mean_difference": 0.255, "mean_absolute_difference_as_percent_of_the_mean_size": 10.8, "mean_absolute_difference_in_changes_between_members_as_percent_of_their_mean_size": 24.0}, "HSE06 against r²SCAN+rVV10": {"on_each_member's_sign": {"agree": 4, "disagree": 0}, "on_each_pair's_order": {"agree": 5, "disagree": 0, "too_close_to_tell": 1}, "mean_difference": 0.02, "mean_absolute_difference_as_percent_of_the_mean_size": 0.8, "mean_absolute_difference_in_changes_between_members_as_percent_of_their_mean_size": 10.7}}}, {"quantity": "the wurtzite phase's d33 with its plane clamped, in pm/V", "methods_and_checks": ["DFT, for one domain at 0 K, from structures that the learned potential PET-MAD proposed. Each functional has its own relaxations. Against measurements, the constants d of stress-free cells in r²SCAN+rVV10 had errors of −22 to +28% (9 values) in AlN and its alloys."], "members": [{"member": "n = 0 (Al36Sc12N48)", "r²SCAN+rVV10": 9.06, "r²SCAN": 8.66, "PBEsol": 10.55, "LDA": 10.84, "HSE06": 9.2}, {"member": "n = 1 (Al32Sc12Si3N48)", "r²SCAN+rVV10": 9.25, "r²SCAN": 8.79, "PBEsol": 10.9, "LDA": 11.12, "HSE06": 9.31}, {"member": "n = 2 (Al28Sc12Si6N48)", "r²SCAN+rVV10": 9.0, "r²SCAN": 8.94, "PBEsol": 10.7, "LDA": 10.53, "HSE06": 9.37}, {"member": "n = 3 (Al24Sc12Si9N48)", "r²SCAN+rVV10": 13.1, "r²SCAN": 12.91, "PBEsol": 16.11, "LDA": 16.08, "HSE06": 13.47}], "agreement": {"margin": 0.05, "all methods": {"on_each_member's_sign": {"agree": 4, "disagree": 0}, "on_each_pair's_order": {"agree": 4, "disagree": 2}}, "r²SCAN against r²SCAN+rVV10": {"on_each_member's_sign": {"agree": 4, "disagree": 0}, "on_each_pair's_order": {"agree": 4, "disagree": 2}, "mean_difference": -0.278, "mean_absolute_difference_as_percent_of_the_mean_size": 2.7, "mean_absolute_difference_in_changes_between_members_as_percent_of_their_mean_size": 11.3}, "PBEsol against r²SCAN+rVV10": {"on_each_member's_sign": {"agree": 4, "disagree": 0}, "on_each_pair's_order": {"agree": 5, "disagree": 1}, "mean_difference": 1.96, "mean_absolute_difference_as_percent_of_the_mean_size": 19.4, "mean_absolute_difference_in_changes_between_members_as_percent_of_their_mean_size": 36.9}, "LDA against r²SCAN+rVV10": {"on_each_member's_sign": {"agree": 4, "disagree": 0}, "on_each_pair's_order": {"agree": 6, "disagree": 0}, "mean_difference": 2.04, "mean_absolute_difference_as_percent_of_the_mean_size": 20.2, "mean_absolute_difference_in_changes_between_members_as_percent_of_their_mean_size": 35.5}, "HSE06 against r²SCAN+rVV10": {"on_each_member's_sign": {"agree": 4, "disagree": 0}, "on_each_pair's_order": {"agree": 4, "disagree": 2}, "mean_difference": 0.235, "mean_absolute_difference_as_percent_of_the_mean_size": 2.3, "mean_absolute_difference_in_changes_between_members_as_percent_of_their_mean_size": 9.3}}}, {"quantity": "the wurtzite phase's thickness coupling kt², in %", "methods_and_checks": ["DFT, for one domain at 0 K, from structures that the learned potential PET-MAD proposed. Each functional has its own relaxations. Against measurements, the coupling of stress-free cells in r²SCAN+rVV10 had errors of −4 to +94% (7 values) in AlN and its alloys."], "members": [{"member": "n = 0 (Al36Sc12N48)", "r²SCAN+rVV10": 16.1, "r²SCAN": 15.0, "PBEsol": 18.0, "LDA": 19.5, "HSE06": 16.6}, {"member": "n = 1 (Al32Sc12Si3N48)", "r²SCAN+rVV10": 16.0, "r²SCAN": 14.8, "PBEsol": 18.1, "LDA": 19.4, "HSE06": 16.3}, {"member": "n = 2 (Al28Sc12Si6N48)", "r²SCAN+rVV10": 14.4, "r²SCAN": 14.1, "PBEsol": 16.7, "LDA": 17.2, "HSE06": 15.3}, {"member": "n = 3 (Al24Sc12Si9N48)", "r²SCAN+rVV10": 19.9, "r²SCAN": 19.0, "PBEsol": 24.0, "LDA": 25.0, "HSE06": 20.6}], "agreement": {"margin": 0.15, "all methods": {"on_each_member's_sign": {"agree": 4, "disagree": 0}, "on_each_pair's_order": {"agree": 5, "disagree": 0, "too_close_to_tell": 1}}, "r²SCAN against r²SCAN+rVV10": {"on_each_member's_sign": {"agree": 4, "disagree": 0}, "on_each_pair's_order": {"agree": 5, "disagree": 0, "too_close_to_tell": 1}, "mean_difference": -0.875, "mean_absolute_difference_as_percent_of_the_mean_size": 5.3, "mean_absolute_difference_in_changes_between_members_as_percent_of_their_mean_size": 17.5}, "PBEsol against r²SCAN+rVV10": {"on_each_member's_sign": {"agree": 4, "disagree": 0}, "on_each_pair's_order": {"agree": 5, "disagree": 0, "too_close_to_tell": 1}, "mean_difference": 2.6, "mean_absolute_difference_as_percent_of_the_mean_size": 15.7, "mean_absolute_difference_in_changes_between_members_as_percent_of_their_mean_size": 41.0}, "LDA against r²SCAN+rVV10": {"on_each_member's_sign": {"agree": 4, "disagree": 0}, "on_each_pair's_order": {"agree": 5, "disagree": 0, "too_close_to_tell": 1}, "mean_difference": 3.67, "mean_absolute_difference_as_percent_of_the_mean_size": 22.1, "mean_absolute_difference_in_changes_between_members_as_percent_of_their_mean_size": 41.6}, "HSE06 against r²SCAN+rVV10": {"on_each_member's_sign": {"agree": 4, "disagree": 0}, "on_each_pair's_order": {"agree": 5, "disagree": 0, "too_close_to_tell": 1}, "mean_difference": 0.6, "mean_absolute_difference_as_percent_of_the_mean_size": 3.6, "mean_absolute_difference_in_changes_between_members_as_percent_of_their_mean_size": 12.0}}}, {"quantity": "the wurtzite phase's C33, in GPa", "methods_and_checks": ["DFT, for one domain at 0 K, from structures that the learned potential PET-MAD proposed. Each functional has its own relaxations. Against measurements, the stiffness of stress-free cells in r²SCAN+rVV10 had errors of −16 to +14% (19 values) in AlN and its alloys."], "members": [{"member": "n = 0 (Al36Sc12N48)", "r²SCAN+rVV10": 248.0, "r²SCAN": 251.0, "PBEsol": 224.0, "LDA": 230.0, "HSE06": 246.0}, {"member": "n = 1 (Al32Sc12Si3N48)", "r²SCAN+rVV10": 241.0, "r²SCAN": 244.0, "PBEsol": 216.0, "LDA": 223.0, "HSE06": 240.0}, {"member": "n = 2 (Al28Sc12Si6N48)", "r²SCAN+rVV10": 250.0, "r²SCAN": 249.0, "PBEsol": 224.0, "LDA": 234.0, "HSE06": 246.0}, {"member": "n = 3 (Al24Sc12Si9N48)", "r²SCAN+rVV10": 209.0, "r²SCAN": 206.0, "PBEsol": 183.0, "LDA": 190.0, "HSE06": 203.0}], "agreement": {"margin": 1.5, "all methods": {"on_each_member's_sign": {"agree": 4, "disagree": 0}, "on_each_pair's_order": {"agree": 5, "disagree": 1}}, "r²SCAN against r²SCAN+rVV10": {"on_each_member's_sign": {"agree": 4, "disagree": 0}, "on_each_pair's_order": {"agree": 5, "disagree": 1}, "mean_difference": 0.5, "mean_absolute_difference_as_percent_of_the_mean_size": 1.1, "mean_absolute_difference_in_changes_between_members_as_percent_of_their_mean_size": 16.9}, "PBEsol against r²SCAN+rVV10": {"on_each_member's_sign": {"agree": 4, "disagree": 0}, "on_each_pair's_order": {"agree": 5, "disagree": 0, "too_close_to_tell": 1}, "mean_difference": -25.2, "mean_absolute_difference_as_percent_of_the_mean_size": 10.7, "mean_absolute_difference_in_changes_between_members_as_percent_of_their_mean_size": 5.4}, "LDA against r²SCAN+rVV10": {"on_each_member's_sign": {"agree": 4, "disagree": 0}, "on_each_pair's_order": {"agree": 6, "disagree": 0}, "mean_difference": -17.8, "mean_absolute_difference_as_percent_of_the_mean_size": 7.5, "mean_absolute_difference_in_changes_between_members_as_percent_of_their_mean_size": 6.9}, "HSE06 against r²SCAN+rVV10": {"on_each_member's_sign": {"agree": 4, "disagree": 0}, "on_each_pair's_order": {"agree": 5, "disagree": 0, "too_close_to_tell": 1}, "mean_difference": -3.25, "mean_absolute_difference_as_percent_of_the_mean_size": 1.4, "mean_absolute_difference_in_changes_between_members_as_percent_of_their_mean_size": 13.1}}}]}